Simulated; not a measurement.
{"formula": "SrGaIrO5", "space_group": "C2/c", "property": "dielectric response", "method": {"name": "r²SCAN finite displacements for the vibrations and the Born charges, by forces and Berry phases, and PBEsol+U (U = 2.5 eV on Ir) perturbation theory for the electronic permittivity, at 0 K, in its magnetic order", "program": "dft", "known_error": "In our tests on magnetic insulators, nearly all with a U, PBEsol's electronic permittivity on its own structures was typically 17% above the measured one (17 crystals, whose mean errors ran from 5 to 40%), and in CrN, where it stood in as it does here, both permittivities were about 35% above those of one measured film, but no tested crystal had a moment on a 4d or 5d metal."}, "notes": ["The indices and the reflectance, at normal incidence, hold well below the gap and above the vibrations, and the polarisability is by Clausius and Mossotti's relation. A single permittivity is a mean over directions, and the single index and the reflectance follow from the mean electronic permittivity. The principal indices are listed lowest first, and the birefringence is their spread.", "Tensors have x along a and y in the plane of a and b, and a Born tensor is that of the atom at its site's listed position, with a row for each direction of the field. An element's sites are numbered in the structure's order.", "The listed frequencies are harmonic, at Γ and transverse, with each degenerate set given once. Stability away from Γ wasn't calculated.", "The values leave out spin–orbit coupling.", "The remaining notes are on the crystal's structure and ground state.", "The magnetic orders were compared without spin–orbit coupling, which is strong on Ir, and can change which is lowest.", "r²SCAN can choose the wrong magnetic order, or give one to a crystal that really has none."], "caution": "Some of these results are doubtful; see the notes after them.", "structure": {"cell": {"a": 6.779, "b": 9.277, "c": 7.281, "beta": 114.58}, "sites": [["Sr", "4e", 0, 0.3346, 0.25], ["Ga", "4e", 0, 0.6942, 0.25], ["Ir", "4a", 0, 0, 0], ["O", "4e", 0, 0.0705, 0.25], ["O", "8f", 0.0989, 0.2014, 0.5936], ["O", "8f", 0.2012, 0.4377, 0.9216]], "relaxed_in": "r²SCAN", "starting_structure": "a calculated one from the Alexandria database"}, "values": {"static_permittivity": 22.2, "electronic_permittivity": 11.6, "ionic_permittivity": 10.6, "refractive_index": 3.4, "principal_refractive_indices": [2.863, 2.975, 4.205], "birefringence": 1.343, "reflectance_below_the_gap": 0.298, "electronic_polarisability_Å3_per_formula_unit": 19.4, "static_permittivity_tensor": [[22.0, 0, -5.1], [0, 15.1, 0], [-5.1, 0, 29.6]], "electronic_permittivity_tensor": [[9.83, 0, -3.58], [0, 8.85, 0], [-3.58, 0, 16.1]], "born_charges_e": [{"site": "Sr", "mean": 2.57, "tensor": [[2.79, 0, 0.31], [0, 2.62, 0], [0.37, 0, 2.29]]}, {"site": "Ga", "mean": 3.51, "tensor": [[3.29, 0, 1.25], [0, 3.94, 0], [0.1, 0, 3.3]]}, {"site": "Ir", "mean": 6.28, "tensor": [[5.94, -0.27, -1.83], [0.92, 4.55, 0.49], [1.56, 2.0, 8.34]]}, {"site": "O1", "mean": -2.82, "tensor": [[-1.2, 0, 2.56], [0, -1.01, 0], [0.53, 0, -6.26]]}, {"site": "O2", "mean": -2.09, "tensor": [[-1.67, 0.09, -0.15], [-0.12, -3.0, -0.66], [-0.27, -0.94, -1.61]]}, {"site": "O3", "mean": -2.67, "tensor": [[-3.75, -0.86, -0.99], [-1.09, -2.04, -0.44], [-1.01, -0.75, -2.24]]}], "infrared_active_frequencies_cm-1": [82, 123, 135, 157, 183, 206, 223, 230, 244, 298, 315, 334, 351, 381, 402, 408, 481, 482, 563, 583, 632, 660, 690, 740], "permittivity_that_each_adds": [2.36, 0.07, 0.28, 0.09, 0.2, 0.75, 0.05, 0.15, 0.29, 1.04, 0.31, 0.51, 0.97, 0.04, 0.25, 0.38, 0.24, 0.28, 0.17, 0.79, 0.34, 0.53, 0.56, 0.0], "other_optical_frequencies_cm-1": [57, 86, 135, 148, 201, 203, 218, 254, 261, 310, 355, 389, 400, 437, 493, 495, 607, 658, 709, 745, 767], "highest_polar_longitudinal_frequency_cm-1": 741}, "ground_state": {"method": "r²SCAN", "program": "dft", "energy_above_hull_meV_per_atom": 27, "magnetic_order": "antiferromagnetic"}, "notes_on_the_results": {"notes": ["Perturbation theory here doesn't take r²SCAN with spin, so the electronic permittivity is PBEsol+U's, on the same structure. HSE06 gave no electronic permittivity. The response to a field didn't converge with the k-points of our usual mesh, and no finer one was run. So PBEsol stood in for HSE06, with a U of 2.5 eV on Ir. In our tests PBEsol+U's value was 8 to 34% above HSE06's in seven magnets, and 81% in one with a narrow gap, so it doesn't compare well with another crystal's in HSE06.", "Of the 10.6 that the ions add to the mean permittivity, 2.36 comes from the vibration at 82 cm⁻¹ (kinetic energy 72% Sr and 20% Ir), 1.04 from that at 298 cm⁻¹ (80% O and 14% Ir) and 0.97 from that at 351 cm⁻¹ (87% O and 11% Ir). The polar vibrations' mean frequency, weighted by what each adds and taken over inverse squares, is 154 cm⁻¹.", "The lowest optical vibration's kinetic energy is 84% Sr and 12% O, and the highest one's 100% O.", "With so narrow a gap the electronic permittivity can be far off.", "The structure's symmetry forbids piezoelectricity.", "For comparison, the crystal was relaxed again and calculated wholly in PBEsol, with a U of 2.5 eV on Ir. Its volume there is 0.7% smaller. Its gap on the k-mesh is then 0.50 eV. That gives a mean electronic permittivity of 11.47 and a static one of 21.4, with the lowest vibration at 55 cm⁻¹. That relaxation, and any run in PBEsol with phonons or Berry phases, count in this record's times, but not in its values.", "A separate calculation in HSE06, on the structure that is given, and free to go on to a finer k-mesh, gave a mean electronic permittivity of 6.55. HSE06 was usually the nearer to measurement in our tests on magnets, so this record's electronic permittivity and indices may be too high by more than its known error says. But with so narrow a gap HSE06's can be far off too.", "The remaining notes are on the crystal's structure and ground state.", "Against the structure on which the magnetic orders were first compared, the lowest one's relaxation shifts atoms by up to 0.10 Å.", "The ground state's band edges weren't searched for again with spin–orbit coupling, so its gap with that may be too wide.", "Without a U, the gap in r²SCAN of a compound with moments on an open d shell can be several times too narrow.", "By the formula's charges, its Ir has four 5d electrons, and in an octahedron spin–orbit coupling usually leaves such an ion with no moment (J = 0). So the real crystal may well have no moments on Ir, and no order of them. In our tests K₂OsBr₆ and Ba₂YIrO₆ kept their moments even with the coupling, though both are really non-magnetic (Warzanowski et al., doi:10.1103/PhysRevB.108.125120, 2023; and Hammerath et al., arXiv:1707.06027, 2017)."]}, "run_times": {"this_property": ["r²SCAN finite-difference Γ-point phonons with their ground state (32 atoms, 96 k-points, spin-polarised): 76 min on 16 vCPUs (Intel Xeon).", "r²SCAN single point with Berry-phase polarisation, 49 runs (32 atoms, 120 k-points, spin-polarised): 49 s to 3.4 min each on 16 vCPUs, summing to 97 min.", "HSE06 single point (32 atoms, 24 k-points, spin-polarised): 2.8 min on 16 vCPUs (Intel Xeon).", "HSE06 DFPT permittivity and Born charges with their ground state (32 atoms, 24 k-points, spin-polarised): 52 min on 32 vCPUs (AMD EPYC).", "PBEsol+U single point, 6 runs (32 atoms, 24 k-points, spin-polarised): 23 to 35 s each on 4 vCPUs (AMD EPYC), summing to 3.1 min.", "PBEsol+U single point, 3 runs (32 atoms, spin-polarised): from 31 s (128 k-points) to 73 s (96 k-points) on 16 vCPUs, summing to 2.3 min.", "PBEsol+U search for the lowest filling of the orbitals (32 atoms, 8 k-points, spin-polarised, light settings): 77 s on 4 vCPUs (AMD EPYC).", "PBEsol+U single point with band energies, 7 runs (32 atoms, 96 k-points, spin-polarised): from 32 s (bands at 124 k-points) to 94 s (bands at 76 k-points) on 16 vCPUs, summing to 6.8 min.", "PBEsol+U DFPT permittivity and Born charges with their ground state (32 atoms, 96 k-points, further k-points of its own for the field's response, spin-polarised): 22 min on 16 vCPUs (Intel Xeon).", "PBEsol+U relaxation (32 atoms, 48 k-points, spin-polarised, 5 steps): 33 s on 16 vCPUs (Intel Xeon).", "PBEsol+U DFPT Γ-point phonons, permittivity and Born charges with their ground state (32 atoms, 96 k-points, further k-points of its own for the field's response, spin-polarised): 30 min on 16 vCPUs (Intel Xeon).", "Together these used 92 vCPU-hours."]}}